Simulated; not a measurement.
{"formula": "C6H3N3O2S", "space_group": "P2_1/c", "property": "effective masses", "method": {"name": "r²SCAN+rVV10 without spin–orbit coupling or phonons, as the bare bands' conductivity masses, averaged over each edge's carriers at 300 K", "program": "The DFT code and BoltzTraP2 26.3.1"}, "notes": ["A carrier's mass is the harmonic mean over directions.", "The distance to the next band is the least at one k-point, among the states within 0.1 eV of the edge.", "Coordinates of k are in the reciprocal axes of the conventional cell.", "The remaining notes are on the crystal's structure and ground state.", "In a crystal of molecules, the gap in r²SCAN+rVV10 was typically 35 to 45% narrower than by G₀W₀ in our tests."], "caution": "Some of these results are doubtful; see the notes after them.", "values": {"electron_mass_mₑ": 7.6, "electron_masses_by_direction_mₑ": {"along a": 5.0, "along b": 7.4, "normal to the ab plane": 17}, "electron_density_of_states_mass_mₑ": 8.3, "effective_density_of_conduction_states_at_300_K_per_cm3": 6e+20, "conduction_bottom_at": "near k = (0.4, 0.06, 0.08)", "distance_to_the_next_conduction_band_eV": 0.0, "hole_mass_mₑ": 6.0, "hole_masses_by_direction_mₑ": {"along a": 3.0, "along b": 6.9, "normal to the ab plane": 45}, "hole_density_of_states_mass_mₑ": 7.3, "effective_density_of_valence_states_at_300_K_per_cm3": 4.9e+20, "valence_top_at": "zone-boundary point k = (0.5, 0.5, 0)", "distance_to_the_next_valence_band_eV": 0.0}, "structure": {"cell": {"a": 4.596, "b": 9.771, "c": 14.515, "beta": 97.39}, "sites": [["C", "4e", 0.0194, 0.1591, 0.4135], ["C", "4e", 0.1058, 0.6072, 0.176], ["C", "4e", 0.1103, 0.7216, 0.5533], ["C", "4e", 0.3449, 0.6606, 0.6059], ["C", "4e", 0.3452, 0.672, 0.2293], ["C", "4e", 0.4614, 0.7132, 0.6934], ["H", "4e", 0.3517, 0.1618, 0.7682], ["H", "4e", 0.4408, 0.5704, 0.5787], ["H", "4e", 0.4348, 0.6309, 0.2962], ["O", "4e", 0.1548, 0.5746, 0.4318], ["O", "4e", 0.2297, 0.2043, 0.0768], ["N", "4e", 0.0047, 0.6628, 0.4636], ["N", "4e", 0.024, 0.5086, 0.8004], ["N", "4e", 0.2395, 0.0815, 0.4545], ["S", "4e", 0.2766, 0.5437, 0.884]], "relaxed_in": "r²SCAN+rVV10", "starting_structure": "a measured one from the Crystallography Open Database"}, "ground_state": {"method": "r²SCAN+rVV10", "program": "dft", "energy_above_hull_meV_per_atom": 465, "magnetic_order": "none"}, "notes_on_the_results": {"notes": ["Two bands meet at the valence top, to within 5 meV.", "HSE06 puts the valence top at zone-boundary point k = (0.5, 0, 0), so the holes' masses may differ from these."], "on_the_method": {"known_error": "We have no test on crystals of molecules or on bands as narrow as its electrons' and holes', whose masses depend strongly on the functional, and whose real carriers often hop as small polarons."}}, "run_times": {"this_property": ["r²SCAN+rVV10 single point with band energies, 6 runs (60 atoms, 20 k-points): from 12 s (bands at 2 k-points) to 2.0 min (bands at 320 k-points) on 16 vCPUs (Intel Xeon), summing to 7.0 min.", "BoltzTraP2, band interpolation and Boltzmann transport (60 atoms, 12 bands, 454 irreducible k-points): 5 s on 4 vCPUs (Intel Xeon).", "Together these used 1.9 vCPU-hours."]}}